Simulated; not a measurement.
{"formula": "SrAlH5", "space_group": "Pbcm", "property": "lattice thermal conductivity", "of": {"temperature_K": 600}, "method": {"name": "the phonons' Boltzmann equation with three-phonon, four-phonon and isotope scattering, and wave-like tunnelling between branches, on forces from r²SCAN", "program": "The DFT code, phono3py 4.13 and FourPhonon 1.3, with our own scripts for the force constants", "known_error": "In our test of r²SCAN near 300 K on 7 crystals with such strongly damped phonons, it was typically a factor of 1.4 from the measured value, and mostly too low. None of those was a metal or a magnet, or held hydrogen."}, "notes": ["The conductivity is a mean over directions, for the perfect lattice as it is at 0 K, whether or not that survives to this temperature.", "The force constants were fitted to the forces in 50 randomly displaced supercells, with Born charges found by perturbation theory with r²SCAN.", "The strongest bonds set the cubic forces' share, which says little of a loosely held atom.", "The carriers' medians are weighted by the heat that each mode carries, and that of the free path needn't be the product of the other two. These medians follow whichever modes still carry the heat, so more scattering can raise them.", "Branches are counted from the lowest at each wavevector.", "The phonons' mesh has 189 wavevectors, and a listed mode's share of the heat is that of all its equivalent wavevectors together. The modes nearest Γ also stand for the longer waves that the mesh misses, so their shares, and those of the lowest frequencies, depend on the mesh. The four-phonon rates are sampled at random, so the lifetime and share of a mode that is scattered mostly that way can be far off.", "Tunnelling between branches is in the conductivity, and is left out of the shares of the heat and of the medians.", "Hydrogen's zero-point motion is large, and its effect on the force constants is left out. In our test, r²SCAN gave LiH 1.5 times its measured conductivity, and NaH 3 times a pressed pellet's.", "Wavevectors q are in the reciprocal axes of the conventional cell.", "The remaining notes are on the crystal's structure and ground state.", "A real form can lie above another if it is made at high pressure or temperature. DFT can also misrank two forms, as r²SCAN puts rutile above anatase, and hcp Co above bcc.", "The gap in r²SCAN is typically 20 to 30% too narrow, by our tests."], "caution": "Some of these results are doubtful; see the notes after them.", "structure": {"cell": {"a": 4.633, "b": 12.482, "c": 5.023}, "sites": [["Sr", "4d", 0.2227, 0.0966, 0.25], ["Al", "4d", 0.2212, 0.8358, 0.25], ["H", "4c", 0.9527, 0.25, 0], ["H", "4d", 0.0993, 0.4077, 0.25], ["H", "4d", 0.4871, 0.2617, 0.25], ["H", "8e", 0.3185, 0.5785, 0.5022]], "relaxed_in": "r²SCAN", "starting_structure": "a measured one, of the deuterated compound, from the Crystallography Open Database"}, "values": {"conductivity_W_per_m_K": 2.4, "conductivity_by_axis_W_per_m_K": {"a": 1.8, "b": 2.4, "c": 3.0}, "isotopically_pure_conductivity_W_per_m_K": 2.4, "conductivity_in_100_nm_grains_W_per_m_K": 2.1, "conductivity_by_axis_within_one_100_nm_grain_W_per_m_K": {"a": 1.6, "b": 2.0, "c": 2.7}, "frequency_below_which_heat_is_carried_in_100_nm_grains_cm-1": {"50%": 70, "90%": 564}, "percent_of_heat_by_the_lowest_three_branches_in_100_nm_grains": 50, "lattice_thermal_diffusivity_mm2_per_s": 0.84, "isochoric_heat_capacity_MJ_per_m3_K": 2.87, "heat_carriers": {"median_free_path_nm": 15, "median_speed_km_per_s": 2.9, "median_lifetime_ps": 4.8, "percent_of_heat_capacity_that_carries_half_the_heat": 0.75}, "frequency_below_which_heat_is_carried_cm-1": {"50%": 63, "90%": 530}, "percent_of_heat_by_frequency_cm-1": {"0 to 100": 73, "100 to 200": 7, "200 to 300": 6, "300 to 400": 0, "400 to 500": 2, "500 to 600": 4, "600 to 700": 2, "over 700": 5}, "percent_of_heat_by_branch": {"1": 19, "2": 21, "3": 15, "4": 3, "5": 14, "6": 1, "7 to 84": 28}, "modes_that_carry_the_most_heat": [{"branch": 3, "at": "q = (0, 0, 1/7)", "equivalent_wavevectors": 2, "frequency_cm-1": 53, "speed_km_per_s": 4.9, "lifetime_ps": 12, "percent_of_heat": 4.9}, {"branch": 5, "at": "q = (1/9, 1/3, 0)", "equivalent_wavevectors": 4, "frequency_cm-1": 70, "speed_km_per_s": 4.3, "lifetime_ps": 7.2, "percent_of_heat": 3.5}, {"branch": 5, "at": "q = (0, 1/3, 1/7)", "equivalent_wavevectors": 4, "frequency_cm-1": 71, "speed_km_per_s": 4.5, "lifetime_ps": 5.9, "percent_of_heat": 3.4}, {"branch": 3, "at": "q = (1/9, 0, 0)", "equivalent_wavevectors": 2, "frequency_cm-1": 38, "speed_km_per_s": 4.6, "lifetime_ps": 11, "percent_of_heat": 3.0}, {"branch": 5, "at": "q = (1/9, 1/3, 1/7)", "equivalent_wavevectors": 8, "frequency_cm-1": 79, "speed_km_per_s": 4.0, "lifetime_ps": 3.7, "percent_of_heat": 2.9}, {"branch": 2, "at": "q = (0, 0, 1/7)", "equivalent_wavevectors": 2, "frequency_cm-1": 32, "speed_km_per_s": 3.1, "lifetime_ps": 17, "percent_of_heat": 2.8}, {"branch": 5, "at": "q = (0, 1/3, 0)", "equivalent_wavevectors": 2, "frequency_cm-1": 60, "speed_km_per_s": 4.0, "lifetime_ps": 9.6, "percent_of_heat": 2.6}, {"branch": 2, "at": "q = (0, 1/3, 0)", "equivalent_wavevectors": 2, "frequency_cm-1": 29, "speed_km_per_s": 3.1, "lifetime_ps": 14, "percent_of_heat": 2.6}], "heat_capacity_weighted_anharmonic_linewidth_percent_of_frequency": 7.0, "cubic_forces_at_classical_thermal_displacements_percent_of_harmonic": 28, "four_phonon_percent_of_heat_carrying_phonons_scattering": 16, "tunnelling_percent_of_conductivity": 25}, "ground_state": {"method": "r²SCAN", "program": "dft", "energy_above_hull_meV_per_atom": 8, "magnetic_order": "none"}, "notes_on_the_results": {"notes": ["The conductivity would be 16% higher without four-phonon scattering, and 1% lower in the relaxation-time approximation.", "Our own correction for the longest sound waves, which phono3py's mesh samples poorly, gives 13% of the conductivity.", "The grains' walls are taken to scatter every phonon. The conductivity in grains includes 0.61 W/(m K) of tunnelling, which was calculated again with the walls' scattering added to the modes' widths. The values by axis within one grain include tunnelling.", "Tunnelling isn't calculated again for the mean values without four-phonon scattering and with one isotope of each element, but is held at 0.61 W/(m K).", "By the fitted force constants, the lowest optical mode at Γ is 68 cm⁻¹, moving the atoms mostly along c, with 93% of its kinetic energy on Sr; and the lowest mode of the waves that double the cell, at q = (0, 1/2, 0), is 43 cm⁻¹, moving the atoms mostly along a, with 77% of its kinetic energy on Sr and 20% on Al. A mode can be low because its atoms are heavy, so these shares needn't show which atom is held most loosely.", "At 600 K its phonons are strongly damped. Heat then also shifts their frequencies, which is left out, and can change the value by a third or more.", "A separate calculation of its harmonic spectrum, by frozen waves, found no imaginary mode at its own wavevectors.", "The remaining notes are on the crystal's structure and ground state.", "The crystal lies 8 meV per atom above another structure of this formula, one from the Materials Project in space group P2_12_12_1."]}, "run_times": {"this_property": ["Drawing of randomly displaced supercells: 3 s on 4 vCPUs (AMD EPYC).", "r²SCAN single point, 54 runs: from 7 s (84 atoms, 12 k-points) to 22 s (140 atoms, 2×2×2 k-mesh) on 16 vCPUs, summing to 13 min.", "r²SCAN DFPT permittivity and Born charges with their ground state (28 atoms, 32 k-points, further k-points of its own for the field's response): 14 s on 16 vCPUs (AMD EPYC).", "phono3py and FourPhonon, phonon Boltzmann transport with three-phonon scattering and randomly sampled four-phonon processes, after a fit of force constants to given forces (28 atoms, 189 three-phonon q-points): 6.0 min on 16 vCPUs (AMD EPYC).", "Together these used 5.0 vCPU-hours."]}}